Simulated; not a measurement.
{"formula": "MgHf2N3", "space_group": "Pnma", "property": "orbital make-up of the electronic states", "method": {"name": "r²SCAN, with Löwdin's projections of the states", "program": "our DFT code", "known_error": "In our tests on 61 crystals, our DFT code and VASP agreed within 0.05 eV on a centre and 1 point on a share nine times in ten, but another choice of orbitals often changes a share by 10 to 60% of itself, and typically moves a centre by 0.1 eV, or by 0.3 for an early metal's d and 0.7 for a metal's p."}, "notes": ["Our DFT code projects the states on free atoms' orbitals, made orthogonal by Löwdin's method, and our own script averages over energy, so counts and shares are approximate.", "A shell's centre is the mean energy of the middle 80% of its filled states, over all its element's atoms, and its marks are the means around their 10% and 90% points. Its count includes its share of the bonds, so a formally empty shell has one too.", "What a shell has below the lowest energy that is counted, as in the 2s bands of N, O and F, is left out, so its count can be short.", "Energies are from the Fermi level, and states are counted down to −12 eV. A shell may have gaps between its marks, so its centre is a mean and needn't be a level. Weight in a distant band can pull a mark far out, and the centre too.", "Densities of states are of both spins, and are converged to about 5%, except beside narrow peaks and in dips. Those at the Fermi level are averaged over about 0.1 eV, so beside a steep edge they take in its tail.", "The rest of the states lies in shells that aren't named, such as most elements' outer s, or in no orbital, as between the atoms. Most metals' empty p shells aren't projected on, so their neighbours' counts and shares take in part of that weight.", "These states are calculated without spin–orbit coupling, which would split Hf 5d."], "values": {"filled_shells": {"Hf 5d": {"electrons_per_atom": 2.3, "centre_eV": -4.91, "lower_mark_eV": -7.2, "upper_mark_eV": -1.0}, "N 2p": {"electrons_per_atom": 4.4, "centre_eV": -4.91, "lower_mark_eV": -6.9, "upper_mark_eV": -3.1}}, "states_at_the_fermi_level_per_eV_per_atom": 0.15, "mean_states_per_eV_per_atom_in_ranges_from_the_fermi_level": {"−1.5 to 0 eV": 0.098, "−0.3 to 0 eV": 0.15, "0 to 0.3 eV": 0.17, "0 to 1.5 eV": 0.19}, "shares_at_the_fermi_level_percent": {"Hf 5d": 76, "N 2p": 20, "the rest": 4}, "states_at_the_fermi_level_per_eV_per_atom_of_its_element": {"Hf 5d": 0.34, "N 2p": 0.059}}, "structure": {"cell": {"a": 6.336, "b": 4.472, "c": 9.488}, "sites": [["Mg", "4c", 0.1205, 0.25, 0.0809], ["Hf", "4c", 0.123, 0.25, 0.7535], ["Hf", "4c", 0.1285, 0.25, 0.4169], ["N", "4c", 0.37, 0.25, 0.5863], ["N", "4c", 0.3738, 0.25, 0.9175], ["N", "4c", 0.3778, 0.25, 0.2504]], "relaxed_in": "r²SCAN", "starting_structure": "a calculated one from the Alexandria database"}, "ground_state": {"method": "r²SCAN", "program": "our DFT code", "energy_above_hull_meV_per_atom": 5, "magnetic_order": "none"}, "notes_on_the_results": {"notes": ["Within 1.5 eV of the Fermi level the density of states, per eV and atom and averaged over about 0.1 eV, is highest (0.24) at the upper end of that range. Within 1.5 eV of the Fermi level it is lowest (0.069) at the lower end of that range."]}, "run_times": {"this_property": ["Our DFT code, r²SCAN single point with density of states (24 atoms, 192 k-points, 1,155-point k-mesh for the density of states): 85 s on 16 vCPUs (AMD EPYC)."]}}